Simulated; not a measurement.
{"formula": "Sr3Au2Bi2", "space_group": "C2/m", "property": "electric field gradients and quadrupole couplings", "method": {"name": "r²SCAN+rVV10", "program": "dft", "known_error": "These runs use's own PAW data, which differ from the ground state's."}, "notes": ["Spin–orbit coupling is left out, which can move the gradients at and beside Au and Bi. In our tests it moved some heavy elements' by next to nothing, and Bi's in Bi₂Se₃ by over half."], "caution": "Some of these results are doubtful; see the notes after them.", "values": {"sites": {"Sr1": {"Vzz_1e21_V_per_m2": 2.84, "asymmetry": 0.03, "isotope": "87Sr", "quadrupole_coupling_size_MHz": 21.0, "highest_NQR_line_MHz": 3.49}, "Sr2": {"Vzz_1e21_V_per_m2": -3.06, "asymmetry": 0.02, "isotope": "87Sr", "quadrupole_coupling_size_MHz": 22.6, "highest_NQR_line_MHz": 3.77}, "Au": {"Vzz_1e21_V_per_m2": 34.7, "asymmetry": 0.02, "isotope": "197Au", "quadrupole_coupling_size_MHz": 460, "highest_NQR_line_MHz": 230}, "Bi": {"Vzz_1e21_V_per_m2": 70.3, "asymmetry": 0.64, "Vzz_axis": "towards a neighbouring Bi", "isotope": "209Bi", "quadrupole_coupling_size_MHz": 717, "highest_NQR_line_MHz": 115}}}, "structure": {"cell": {"a": 11.818, "b": 4.77, "c": 8.155, "beta": 108.87}, "sites": [["Sr", "2a", 0, 0, 0], ["Sr", "4i", 0.1664, 0, 0.6554], ["Au", "4i", 0.3101, 0, 0.0557], ["Bi", "4i", 0.4517, 0, 0.6692]], "relaxed_in": "r²SCAN+rVV10", "starting_structure": "a calculated one from the Alexandria database"}, "ground_state": {"method": "r²SCAN+rVV10", "program": "dft", "energy_above_hull_meV_per_atom": 56, "magnetic_order": "none"}, "notes_on_the_results": {"notes": ["The gradients are for atoms at rest. Vzz is the tensor's principal value of largest size. A coupling is the size of eQVzz/h, for the isotope's tabulated quadrupole moment Q (Stone, IAEA, INDC(NDS)-0833, 2021, and for Bi arXiv:2503.19488). A site's number counts its element's sites in the structure's order.", "By Löwdin's projections in the DFT code, Bi's p orbital along the axis of Vzz holds 1.04 electrons, and the two across it 1.36 each on average. These counts move charge from anions to cations, so they compare only between sites with like neighbours, and to about 0.03 electron. In our tests such counts followed large changes of a gradient, but not always those of about 10%.", "The gradient at Au is less sure than the known error says. Those of linear gold(I) were 11 to 38% too small, and those of square-planar gold(III) up to 1.9 mm/s off, most of all where the measured one is near zero.", "At Sr1, Sr2 and Au, a coarser mesh of k-points may change the gradient by up to a quarter, or by 0.04 × 10²¹ V/m² where it is small."]}, "run_times": {"this_property": ["r²SCAN+rVV10 single point with electric field gradients (7 atoms, 1,920 k-points): 44 s on 16 vCPUs (Intel Xeon).", "r²SCAN+rVV10 single point with electric field gradients on a coarser k-mesh as a check (7 atoms, 972 k-points): 88 s on 4 vCPUs (Intel Xeon).", "r²SCAN+rVV10 single point (7 atoms, 480 k-points): 14 s on 16 vCPUs (AMD EPYC).", "Together these used 21 vCPU-minutes."]}}